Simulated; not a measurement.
{"formula": "K2CeUO6", "space_group": "Fm-3m", "property": "orbital make-up of the electronic states", "method": {"name": "r²SCAN, with Löwdin's projections of the states", "program": "our DFT code", "known_error": "In our tests on 61 crystals, our DFT code and VASP agreed within 0.05 eV on a centre and 1 point on a share nine times in ten, but another choice of orbitals often changes a share by 10 to 60% of itself, and typically moves a centre by 0.1 eV, or by 0.3 for an early metal's d and 0.7 for a metal's p."}, "notes": ["Our DFT code projects the states on free atoms' orbitals, made orthogonal by Löwdin's method, and our own script averages over energy, so counts and shares are approximate.", "A shell's centre is the mean energy of the middle 80% of its filled states, over all its element's atoms, and its marks are the means around their 10% and 90% points. Its count includes its share of the bonds, so a formally empty shell has one too.", "What a shell has below the lowest energy that is counted, as in the 2s bands of N, O and F, is left out, so its count can be short.", "Energies are from the valence-band top, and states are counted down to −12 eV, or −17 for K 3p. A shell may have gaps between its marks, so its centre is a mean and needn't be a level. Weight in a distant band can pull a mark far out, and the centre too.", "In reality the 5f states of U are much changed by spin–orbit coupling and by correlation, which are left out, so their figures are only a rough guide.", "The shares of the highest filled and the lowest empty state are means over any states that are degenerate with them. Those within 0.3 eV can differ, since a flatter band nearby can outweigh that state.", "The rest of the states lies in shells that aren't named, such as most elements' outer s, or in no orbital, as between the atoms. Most metals' empty p shells aren't projected on, so their neighbours' counts and shares take in part of that weight.", "The d shells of Ce and U are wide enough to take in part of the neighbours' states, so their weight in the filled states can be too high.", "These states are calculated without spin–orbit coupling, which would split Ce 4f.", "The remaining notes are on the crystal's structure and ground state.", "Where empty 5f levels set the gap, that in r²SCAN can be far narrower than a hybrid functional's, and we haven't tested it against measurement.", "With spin–orbit coupling a gap in r²SCAN is usually too narrow, so it needn't be nearer the real one than the gap without."], "structure": {"cell": {"a": 8.646}, "sites": [["K", "8c", 0.25, 0.25, 0.25], ["Ce", "4a", 0, 0, 0], ["U", "4b", 0.5, 0.5, 0.5], ["O", "24e", 0.2594, 0, 0]], "relaxed_in": "r²SCAN", "starting_structure": "a calculated one from the Alexandria database"}, "values": {"filled_shells": {"K 3p": {"electrons_per_atom": 6.0, "centre_eV": -11.91, "lower_mark_eV": -12.0, "upper_mark_eV": -11.9}, "Ce 5d": {"electrons_per_atom": 1.4, "centre_eV": -2.55, "lower_mark_eV": -3.7, "upper_mark_eV": -1.0}, "Ce 4f": {"electrons_per_atom": 0.9, "centre_eV": -1.18, "lower_mark_eV": -2.5, "upper_mark_eV": -0.3}, "U 6d": {"electrons_per_atom": 1.8, "centre_eV": -2.89, "lower_mark_eV": -3.6, "upper_mark_eV": -2.2}, "U 5f": {"electrons_per_atom": 2.5, "centre_eV": -1.73, "lower_mark_eV": -2.5, "upper_mark_eV": -0.5}, "O 2p": {"electrons_per_atom": 4.7, "centre_eV": -1.74, "lower_mark_eV": -3.2, "upper_mark_eV": -0.5}}, "shares_within_0.3_eV_of_the_valence_band_top_percent": {"O 2p": 78, "U 5f": 7, "Ce 4f": 6, "Ce 5d": 1, "the rest": 8}, "shares_within_0.3_eV_of_the_conduction_band_bottom_percent": {"Ce 4f": 72, "U 5f": 26, "O 2p": 1}, "shares_of_the_highest_filled_state_percent": {"O 2p": 78, "U 5f": 8, "Ce 4f": 3, "the rest": 11}, "shares_of_the_lowest_empty_state_percent": {"Ce 4f": 85, "U 5f": 15}}, "ground_state": {"method": "r²SCAN", "program": "our DFT code", "energy_above_hull_meV_per_atom": 32, "magnetic_order": "none"}, "notes_on_the_results": {"notes": ["The highest energy at which K 3p holds most of the states is −11.82 eV, and the next band begins 7.80 eV above that."]}, "run_times": {"this_property": ["Our DFT code, r²SCAN single point with density of states (10 atoms, 5×5×5 k-mesh, 11×11×11 k-mesh for the density of states): 7 s on 16 vCPUs (Intel Xeon)."]}}